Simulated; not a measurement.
{"formula": "Hf2ZnGa", "space_group": "P4/mmm", "property": "optical response and colour of a metal", "method": {"name": "r²SCAN", "program": "dft", "known_error": "In our tests on 21 metals, its reflectance near 633 nm missed the measured one by 4 percentage points in the median, but by 19 to 28 in copper, TiN and AuAl₂, and in an earlier test by 38 in VN."}, "notes": ["The spectrum is that of independent particles, without local fields or spin–orbit coupling. The free electrons' damping isn't calculated, but taken as 0.1 eV. The transitions between bands are smeared by 0.1 eV, and their lifetimes, which would smooth peaks and dips, are left out.", "A reflectance is a flat surface's at normal incidence, and the colour is that of its mirror reflection in daylight. They and ε are means over polarisations. The film is free-standing and has that mean ε, and the sunlight is AM1.5G. The sphere is far smaller than the wavelength, and a value for a range is a mean over photon energy.", "The lowest plasmon is taken as the first energy at which ε₁ rises through zero with an ε₂ under 2, or under 5 if that zero is sharp. The strongest peak of energy loss can lie far higher. Over 8 eV ε₁ often grazes zero, so the plasmon can be many eV wide, and another zero could have counted. Its energy hasn't been tested against measurement."], "values": {"unscreened_plasma_energy_of_free_electrons_eV": 4.19, "least_unscreened_plasma_energy_over_polarisations_eV": 3.27, "polarisation_of_plasmon_and_onset": "across c", "lowest_plasmon_eV": 16.57, "interband_onset_eV": null, "reflectance_percent": {"450 nm": 48, "550 nm": 50, "633 nm": 51, "650 nm": 51}, "permittivity_at_633_nm": {"ε1": 1.9, "ε2": 19}, "interband_ε2": {"0.5 eV": 60, "0.75 eV": 36, "1 eV": 39, "1.25 eV": 25, "1.5 eV": 18, "2 eV": 19, "3 eV": 14, "5 eV": 8.9}, "colour_CIELAB": {"L*": 76, "a*": 0, "b*": 3, "C*": 3}, "sunlight_absorbed_by_an_opaque_piece_percent": 43, "daylight_through_a_10_nm_film_percent": 25, "width_of_hyperbolic_range_eV": 0.0, "absorption_of_a_small_sphere_in_water_um2_per_um3": {"400 to 700 nm": 15, "700 to 1350 nm": 5.8}, "mean_interband_ε2_from_800_to_2500_nm": 33}, "structure": {"cell": {"a": 4.287, "c": 3.885}, "sites": [["Hf", "2e", 0, 0.5, 0.5], ["Zn", "1a", 0, 0, 0], ["Ga", "1c", 0.5, 0.5, 0]], "relaxed_in": "r²SCAN", "starting_structure": "a calculated one from the Alexandria database"}, "ground_state": {"method": "r²SCAN", "program": "dft", "energy_above_hull_meV_per_atom": 101, "magnetic_order": "none"}, "notes_on_the_results": {"notes": ["The free electrons' plasma energy is 4.19 eV (4.6 across c and 3.3 along c). The plasmon is given for light polarised across c, where the crystal conducts best. That polarisation's ε₁ first rises through zero at 1.83 eV, but with an ε₂ of 17 that is too damped to count as a plasmon. The lowest zero that is sharp, or has little loss, is the plasmon at 16.57 eV.", "For light polarised across c, the ε₂ of the transitions between bands is already over 1 at 0.3 eV, the lowest energy that is looked at, so no onset is given. A clear window, in which it stays under 1 just above the plasmon, is looked for only where the plasmon lies under 5 eV.", "At 633 nm, depending on the polarisation, it reflects 50% across c and 53% along c, a contrast of 3 points.", "The absorption of a small sphere of it in water has no strong, clear peak between 0.5 and 5 eV, but rises to 55 μm² per μm³ by 5 eV. The sphere's plasmon needs ε₁ near −3.5 and a small ε₂.", "From 3.61 eV to 5.41 eV, ε₁ is negative for one polarisation and positive for another, and that is the widest of several such stretches. But to count as hyperbolic it has to be larger in size than ε₂ in both, and no such range is 0.05 eV wide. Within that stretch it comes nearest at 5.08 eV, where ε is −1.9 + 9.1i across c and 1.2 + 8.4i along c."]}, "run_times": {"this_property": ["r²SCAN single point with independent-particle optics (4 atoms, 784 k-points, 392-point k-mesh for the optics, 72 bands, k·p interpolation between the k-points): 63 s on 4 vCPUs (Intel Xeon)."]}}